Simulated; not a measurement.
{"formula": "BaVAsO6", "space_group": "P312", "property": "infrared spectrum", "method": {"name": "r²SCAN, from the harmonic vibrations at Γ and the Born charges", "program": "dft", "known_error": "In our tests of r²SCAN on 200 measured infrared and Raman lines of 41 crystals, half of the frequencies were within 1.6% and nine in ten within 7%, soft ones worst, but no intensity was compared with a measurement."}, "notes": ["By symmetry, the optical modes are 3A1, seen in Raman spectra alone; 5A2, seen in infrared spectra alone; and 8E, seen in both Raman and infrared spectra.", "Only a few kinds of bond are examined in naming a mode's motion, so it may also stretch others.", "The lines are at their harmonic, transverse frequencies, and a negative one is imaginary. Stability away from Γ wasn't calculated. Intensities are areas, averaged over directions and for a mole of the formula as it's written. A relative one has the largest as 100, and is null where symmetry forbids the line. Brackets give the direction of the field that is absorbed. Only the main shares of the kinetic energy are given.", "The remaining notes are on the crystal's structure and ground state.", "The gap in r²SCAN is typically 20 to 30% too narrow, by our tests."], "caution": "Some of these results are doubtful; see the notes after them.", "values": {"infrared_active_lines": 13, "strongest_line_cm-1": null, "as_calculated_for_the_unstable_structure": {"strongest_line_cm-1": 316, "its_intensity_km_per_mol": 3296, "total_intensity_km_per_mol": 9242, "highest_polar_longitudinal_frequency_cm-1": 720, "lines": [{"frequency_cm-1": -77, "symmetry": "A2 (∥ c)", "relative_intensity": 4, "raman_active": false, "kinetic_energy": "As 47%, V 36%"}, {"frequency_cm-1": 95, "symmetry": "E (⊥ c)", "relative_intensity": 5, "raman_active": true, "kinetic_energy": "Ba 61%, O 18%"}, {"frequency_cm-1": 135, "symmetry": "A2 (∥ c)", "relative_intensity": 2, "raman_active": false, "kinetic_energy": "Ba 44%, O 28%, V 27%"}, {"frequency_cm-1": 195, "symmetry": "E (⊥ c)", "relative_intensity": 2, "raman_active": true, "kinetic_energy": "O 100%"}, {"frequency_cm-1": 264, "symmetry": "A2 (∥ c)", "relative_intensity": 1, "raman_active": false, "kinetic_energy": "O 82%"}, {"frequency_cm-1": 286, "symmetry": "A1", "relative_intensity": null, "raman_active": true, "kinetic_energy": "O 100%"}, {"frequency_cm-1": 316, "symmetry": "E (⊥ c)", "relative_intensity": 100, "raman_active": true, "kinetic_energy": "O 71%, As 17%"}, {"frequency_cm-1": 378, "symmetry": "E (⊥ c)", "relative_intensity": 2, "raman_active": true, "kinetic_energy": "As 38%, V 36%, O 26%"}, {"frequency_cm-1": 450, "symmetry": "E (⊥ c)", "relative_intensity": 88, "raman_active": true, "kinetic_energy": "O 93%", "motion": "stretches V–O"}, {"frequency_cm-1": 509, "symmetry": "E (⊥ c)", "relative_intensity": 24, "raman_active": true, "kinetic_energy": "O 82%, V 18%", "motion": "stretches As–O"}, {"frequency_cm-1": 533, "symmetry": "E (⊥ c)", "relative_intensity": 17, "raman_active": true, "kinetic_energy": "O 90%", "motion": "stretches V–O"}, {"frequency_cm-1": 580, "symmetry": "A2 (∥ c)", "relative_intensity": 10, "raman_active": false, "kinetic_energy": "O 80%, As 16%", "motion": "stretches As–O"}, {"frequency_cm-1": 624, "symmetry": "A2 (∥ c)", "relative_intensity": 23, "raman_active": false, "kinetic_energy": "O 76%", "motion": "stretches V–O"}, {"frequency_cm-1": 696, "symmetry": "E (⊥ c)", "relative_intensity": 0, "raman_active": true, "kinetic_energy": "O 94%", "motion": "stretches As–O"}, {"frequency_cm-1": 697, "symmetry": "A1", "relative_intensity": null, "raman_active": true, "kinetic_energy": "O 100%", "motion": "stretches As–O"}, {"frequency_cm-1": 735, "symmetry": "A1", "relative_intensity": null, "raman_active": true, "kinetic_energy": "O 100%", "motion": "stretches V–O"}]}}, "structure": {"cell": {"a": 4.983, "c": 5.75}, "sites": [["Ba", "1a", 0, 0, 0], ["V", "1d", "1/3", "2/3", 0.5], ["As", "1f", "2/3", "1/3", 0.5], ["O", "6l", 0.3991, 0.0058, 0.6829]], "relaxed_in": "r²SCAN", "starting_structure": "a calculated one from the Alexandria database"}, "ground_state": {"method": "r²SCAN", "program": "dft", "energy_above_hull_meV_per_atom": 83, "magnetic_order": "none"}, "notes_on_the_results": {"notes": ["The second strongest line, at 450 cm⁻¹, is 88% as strong as the strongest, so a small error could make them change places. No line or strength counts as a value, since the structure is unstable.", "The Born charges, as means over directions and each element's atoms, are 2.96 for Ba, 5.29 for V, 4.69 for As and −2.16 for O. A line's dipole needn't follow from the mean Born charges, since their principal values run from 2.49 to 3.90 for Ba, from 3.57 to 6.15 for V, from 1.69 to 6.19 for As and from −3.58 to −1.08 for O.", "An imaginary frequency means that in r²SCAN the crystal would distort along that vibration. Moving the atoms along the vibration at 77i cm⁻¹ would lower the space group to P3.", "The remaining notes are on the crystal's structure and ground state.", "The crystal lies 83 meV per atom above another structure of this formula, one from the Materials Project in space group P2_1/c."]}, "run_times": {"this_property": ["r²SCAN DFPT Γ-point phonons, permittivity and Born charges with their ground state (9 atoms, 150 k-points, further k-points of its own for the field's response): 20 s on 16 vCPUs (Intel Xeon)."]}}